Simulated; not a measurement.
{"formula": "Nb3Sn", "space_group": "Pm-3n", "property": "relaxed structure and ground state", "method": {"name": "r²SCAN+D4", "program": "dft", "in_general": "The crystal is relaxed with density functional theory in a plane-wave PAW code, using r²SCAN+D4, with spin. That is r²SCAN, a meta-GGA functional, with the D4 correction for dispersion forces. DFT starts from a learned potential's guess (PET-MAD or PET-OMat) where that lies near the starting structure, and from the starting structure too where the guess goes far. A few collinear magnetic orders are tried wherever a moment survives, and the relaxation keeps the starting symmetry unless such an order lowers it. All this is at 0 K, for perfectly ordered crystals, without zero-point energy, spin–orbit coupling or a Hubbard U. D4 adds an attraction between pairs of atoms, whose strength goes by their elements, their numbers of neighbours and their estimated charges, and a term for triples. For many elements the pairs' strength can change abruptly with the number of neighbours, which put steps of up to 40 meV per atom in the energies of their measured crystals as we scaled the cells. Such steps turned up with Be, Na, Mg, K, Ca, Cr, Mn, Fe, Co, Ni, Rb, Sr, Tc, Ru, Pd, In, Sn, Cs, Ba, Eu, Re, Os, Tl and Pb, though seldom with some of them. Smaller ones, of up to about 7 meV per atom, also turned up with some of the other elements, most often Mo and W.", "caveats": ["Grey tin, the reference for Sn, really lies about 0.02 eV per atom below white tin, the metal (Mehl et al., arXiv:2010.07168), and r²SCAN makes that 0.13. So a metal's formation energy can be about 0.1 eV too high for each Sn atom, as our fit to measured intermetallics also finds, with a wide scatter. That changes its energy above competing phases only as far as elemental Sn is one of those competing phases."]}, "notes": ["Grey tin, the reference for Sn, really lies about 0.02 eV per atom below white tin, the metal (Mehl et al., arXiv:2010.07168), and r²SCAN makes that 0.13. So a metal's formation energy can be about 0.1 eV too high for each Sn atom, as our fit to measured intermetallics also finds, with a wide scatter. That changes its energy above competing phases only as far as elemental Sn is one of those competing phases.", "The dispersion term of r²SCAN+D4 can change abruptly with an atom's number of neighbours. As we scaled measured crystals' cells, this put steps of up to 7 meV per atom in the energies of some with Sn. We didn't check this crystal or its elements' references for such a step. One could make its cell and energy wrong."], "caution": "Some of these results are doubtful; see the notes after them.", "structure": {"cell": {"a": 5.294}, "sites": [["Nb", "6c", 0.25, 0, 0.5], ["Sn", "2a", 0, 0, 0]], "relaxed_in": "r²SCAN+D4", "starting_structure": "a measured one from the Crystallography Open Database", "before_relaxation": {"space_group": "Pm-3n", "cell": {"a": 5.289}, "sites": [["Nb", "6c", 0.25, 0, 0.5], ["Sn", "2a", 0, 0, 0]]}}, "values": {"volume_Å3_per_atom": 18.54, "density_g_per_cm3": 8.9, "formation_energy_eV_per_atom": -0.244, "band_gap_eV": 0.0, "magnetic_order": "ferromagnetic", "net_spin_moment_μB_per_formula_unit": 0.52, "largest_atomic_spin_moment_μB": 0.1}, "measured": ["Measured at an unlisted temperature: a = 5.289 Å (Transactions of the Metallurgical Society of AIME 230, 1494, 1964; COD 1523423). The relaxed volume is 0.3% larger."], "notes_on_the_results": {"notes": ["Relaxed Nb₃Sn: space group Pm-3n, 8 atoms in the primitive cell, 18.54 Å³ per atom, 8.90 g/cm³", "Neighbours: Nb has 10 Nb (2 at 2.65 and 8 at 3.24 Å) and 4 Sn at 2.96 Å. Sn has 12 Nb at 2.96 Å [icosahedron].", "Formation energy: −0.244 eV per atom, from bcc Nb (space group Im-3m) and grey Sn (space group Fd-3m).", "Magnetism: undecided, since the lowest states are too close to rank with confidence. One has no moments, and the results here are for another, which is ferromagnetic, with a net moment of 0.52 μB per formula unit (μ₀M = 0.082 T). The moments within atomic spheres, whose radii are about 0.4 of each atom's shortest bond and so grow with it, are Nb 0.10 μB. DFT often gives a metal weak moments that the real one lacks, so these may not be real.", "This is the lowest state found from seven collinear starts. On the structure relaxed from parallel spins, rougher runs with fewer k-points give the states these energies in meV per Nb: parallel, 0; no moments, +1.6. With the full k-points, and relaxed only where that promised a gain, the best other state lies 1.9 meV per Nb higher.", "Band gap (r²SCAN+D4): none, so it is a metal. The density of states at the Fermi level, averaged over about 0.1 eV, is 1.37 per eV per atom. Its spin polarisation is 18%, in favour of the minority spin."]}, "run_times": {"this_calculation": ["The learned potential PET-MAD, first guess at the structure, which DFT may not use (8 atoms): 15 s on 4 vCPUs (AMD EPYC).", "r²SCAN+D4 single point, 8 runs: from 5 s (8 atoms, 686 k-points) to 2.0 min (16 atoms, 128 k-points, spin-polarised, light settings) on 4 vCPUs, summing to 4.1 min.", "r²SCAN+D4 single point, 2 runs (16 atoms, 128 k-points, spin-polarised, light settings): 14 to 19 s each on 16 vCPUs (AMD EPYC).", "r²SCAN+D4 relaxation (8 atoms, 256 k-points, spin-polarised, 5 steps): 40 s on 4 vCPUs (AMD EPYC).", "r²SCAN+D4 single point with band energies, 2 runs (8 atoms, 686 k-points, bands at 68 k-points, spin-polarised): 10 to 11 s each on 16 vCPUs (AMD EPYC).", "Together these used 35 vCPU-minutes."]}}